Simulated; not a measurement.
{"formula": "CuMnSnSe4", "space_group": "Imma", "property": "magnetic moments under pressure", "method": {"name": "r²SCAN, from cells of slightly less and more volume with the shape and atoms relaxed, at 0 K", "program": "dft", "known_error": "In our tests of r²SCAN on three strongly magnetic metals, the net moment's fall with pressure was within 12% of the measured one in two of them, but three times too small in YFe₂, and in 29 crystals whose d ln m/d ln V was 1 or more, another meta-GGA found no magnetic order in half, and typically differed by a factor of two in the rest."}, "notes": ["The values leave out spin–orbit coupling.", "The remaining notes are on the crystal's structure and ground state.", "Without a U, r²SCAN can turn an insulating sulfide or selenide with moments into a metal, as r²SCAN did GaV₄S₈ in our tests, though most such metals had no gap in HSE06 either.", "r²SCAN can give a metal moments that are too large, or that the real one lacks, and can choose the wrong order."], "values": {"log_moment_slope_with_log_volume": 0.53, "hydrostatic_bulk_modulus_GPa": 67.2}, "structure": {"cell": {"a": 7.594, "b": 7.736, "c": 10.722}, "sites": [["Cu", "4e", 0, 0.25, 0.6361], ["Mn", "4c", 0.25, 0.25, 0.25], ["Sn", "4a", 0, 0, 0], ["Se", "8h", 0, 0.0165, 0.2508], ["Se", "8i", 0.2482, 0.25, 0.4929]], "relaxed_in": "r²SCAN", "starting_structure": "a calculated one from the Alexandria database"}, "ground_state": {"method": "r²SCAN", "program": "dft", "energy_above_hull_meV_per_atom": 9, "magnetic_order": "ferromagnetic"}, "notes_on_the_results": {"notes": ["With 2% less and more volume (steps of 0.02 in ln V), and the shape and atoms relaxed, in the same magnetic order, the pressure changes by +1.41 and −1.28 GPa, which is a bulk modulus of 67.2 GPa. Each 1% of volume changes a by 0.37%, b by 0.30% and c by 0.33%.", "The integral of the spin density's size, which is 0.68 μB per atom, changes by −1.07% when squeezed and by +1.05% when stretched, so d ln m/d ln V is 0.53. The net moment changes by −0.004 and +0.003 μB per formula unit."]}, "run_times": {"this_property": ["r²SCAN relaxation in a fixed cell, 8 runs (14 atoms, 300 k-points, spin-polarised): from 31 s (1 step) to 62 s (4 steps) on 16 vCPUs (AMD EPYC), summing to 6.4 min."]}}